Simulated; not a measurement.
{"formula": "MnCrTi3(PO4)6", "space_group": "P1", "property": "orbital make-up of the electronic states", "method": {"name": "r²SCAN+U (U = 1.7 eV on Mn, 1 eV on Cr and 1.4 eV on Ti), with Löwdin's projections of the states", "program": "our DFT code", "known_error": "In our tests on eleven compounds of Cr to Ni, VASP's U, which acts on other orbitals than our DFT code's, gave the d states 1 to 9 points more of the valence edge, in one made the lowest empty state another band's, and moved the d states' centre up by up to 0.4 eV and the anion's p down by up to 0.6 in the five where those were compared, while another choice of orbitals often changes a share by 10 to 60% of itself."}, "notes": ["Our DFT code projects the states on free atoms' orbitals, made orthogonal by Löwdin's method, and our own script averages over energy, so counts and shares are approximate.", "A shell's centre is the mean energy of the middle 80% of its filled states, over all its element's atoms, and its marks are the means around their 10% and 90% points. Its count includes its share of the bonds, so a formally empty shell has one too.", "What a shell has below the lowest energy that is counted, as in the 2s bands of N, O and F, is left out, so its count can be short.", "Energies are from the valence-band top, and states are counted down to −12 eV. A shell may have gaps between its marks, so its centre is a mean and needn't be a level. Weight in a distant band can pull a mark far out, and the centre too.", "The U lowers the filled states of the shell that it acts on and raises the empty ones, so these figures depend on its size.", "The shares of the highest filled and the lowest empty state are means over any states that are degenerate with them. Those within 0.3 eV can differ, since a flatter band nearby can outweigh that state.", "The rest of the states lies in shells that aren't named, such as most elements' outer s, or in no orbital, as between the atoms. Most metals' empty p shells aren't projected on, so their neighbours' counts and shares take in part of that weight.", "The remaining notes are on the crystal's structure and ground state.", "In our tests on oxides, the gap in r²SCAN with a U missed measured ones by 0.5 eV on average, and was about as often too wide as too narrow.", "r²SCAN+U can choose the wrong magnetic order, or give one to a crystal that really has none.", "With a U, an order of the d orbitals can distort a crystal far more than it really does."], "caution": "The crystal's structure or ground state is in some doubt; see the notes after the results.", "structure": {"cell": {"a": 8.53, "b": 8.531, "c": 8.533, "alpha": 119.95, "beta": 119.75, "gamma": 90.11}, "sites": [["Mn", "1a", 0, 0, 0], ["Cr", "1a", 0.8544, 0.1483, 0.7139], ["Ti", "1a", 0.1438, 0.853, 0.2916], ["Ti", "1a", 0.3638, 0.6351, 0.7332], ["Ti", "1a", 0.6305, 0.3646, 0.268], ["P", "1a", 0.0267, 0.2459, 0.4914], ["P", "1a", 0.2434, 0.4548, 0.2144], ["P", "1a", 0.4588, 0.9712, 0.2146], ["P", "1a", 0.5425, 0.0317, 0.7881], ["P", "1a", 0.75, 0.5393, 0.784], ["P", "1a", 0.9661, 0.7567, 0.5133], ["O", "1a", 0.0033, 0.8191, 0.3908], ["O", "1a", 0.058, 0.0842, 0.326], ["O", "1a", 0.081, 0.2593, 0.0219], ["O", "1a", 0.1386, 0.719, 0.6495], ["O", "1a", 0.1792, 0.6158, 0.1932], ["O", "1a", 0.2091, 0.4195, 0.6659], ["O", "1a", 0.2617, 0.9391, 0.1808], ["O", "1a", 0.2863, 0.4893, 0.426], ["O", "1a", 0.3801, 0.9893, 0.5656], ["O", "1a", 0.4147, 0.4508, 0.2009], ["O", "1a", 0.4479, 0.7855, 0.0321], ["O", "1a", 0.4848, 0.1367, 0.1975], ["O", "1a", 0.514, 0.8621, 0.7974], ["O", "1a", 0.5518, 0.2167, 0.9673], ["O", "1a", 0.5798, 0.5462, 0.7995], ["O", "1a", 0.6195, 0.0121, 0.4346], ["O", "1a", 0.7056, 0.5034, 0.5718], ["O", "1a", 0.7381, 0.0652, 0.8185], ["O", "1a", 0.7846, 0.5834, 0.3391], ["O", "1a", 0.8175, 0.3818, 0.8131], ["O", "1a", 0.856, 0.2849, 0.3561], ["O", "1a", 0.9132, 0.7353, 0.9745], ["O", "1a", 0.9349, 0.92, 0.6782], ["O", "1a", 0.9963, 0.1873, 0.6216]], "relaxed_in": "r²SCAN+U (U = 1.7 eV on Mn, 1 eV on Cr and 1.4 eV on Ti)", "starting_structure": "a calculated one from the Materials Project"}, "values": {"filled_shells": {"Mn 3d": {"electrons_per_atom": 5.1, "centre_eV": -2.08, "lower_mark_eV": -4.3, "upper_mark_eV": -0.3}, "Cr 3d": {"electrons_per_atom": 3.9, "centre_eV": -3.31, "lower_mark_eV": -6.9, "upper_mark_eV": -0.4}, "Ti 3d": {"electrons_per_atom": 1.9, "centre_eV": -4.17, "lower_mark_eV": -7.4, "upper_mark_eV": -1.5}, "P 3p": {"electrons_per_atom": 1.0, "centre_eV": -5.44, "lower_mark_eV": -6.7, "upper_mark_eV": -2.5}, "O 2p": {"electrons_per_atom": 5.0, "centre_eV": -3.19, "lower_mark_eV": -6.8, "upper_mark_eV": -0.7}}, "shares_within_0.3_eV_of_the_valence_band_top_percent": {"O 2p": 69, "Mn 3d": 19, "Cr 3d": 8, "Ti 3d": 1, "the rest": 3}, "shares_within_0.3_eV_of_the_conduction_band_bottom_percent": {"Cr 3d": 52, "O 2p": 41, "P 3p": 1, "Mn 3d": 1, "Ti 3d": 1, "the rest": 4}, "shares_of_the_highest_filled_state_percent": {"O 2p": 62, "Mn 3d": 30, "Cr 3d": 4, "Ti 3d": 1, "the rest": 3}, "shares_of_the_lowest_empty_state_percent": {"Cr 3d": 55, "O 2p": 38, "Ti 3d": 2, "P 3p": 2, "the rest": 4}, "other_spins_edge_below_the_valence_band_top_eV": 0.16, "other_spins_edge_above_the_conduction_band_bottom_eV": 2.0, "top_and_bottom_have_opposite_spins": false}, "ground_state": {"method": "r²SCAN+U", "program": "our DFT code", "energy_above_hull_meV_per_atom": 22, "magnetic_order": "ferromagnetic", "kind_of_order_is_decided_in_this_method": false}, "notes_on_the_results": {"notes": ["The remaining notes are on the crystal's structure and ground state.", "The crystal's relaxation began in space group R3 with 35 atoms in the primitive cell, and didn't keep that symmetry.", "The magnetic order is undecided, since the lowest states are too close to rank with confidence.", "The electrons with a U may settle in several states, and this is the lowest that a search found in this cell."]}, "run_times": {"this_property": ["Our DFT code, r²SCAN+U single point with density of states (35 atoms, 5×5×5 k-mesh, 576-point k-mesh for the density of states, spin-polarised): 15 min on 16 vCPUs (AMD EPYC)."]}}